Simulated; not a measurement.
{"property": "capture of carriers at a defect's level", "host": "hexagonal La₂O₃", "formula": "La2O3", "space_group": "P-3m1", "defect": "Hf on a site of La", "symbol": "Hf_La", "level": "(0/-1)", "series": ["Capture at the levels of Hf_La in hexagonal La₂O₃", "Capture at the (0/-1) level of Hf_La in hexagonal La₂O₃, alone and with a neighbouring defect", "Capture at the (0/-1) level of defects on a site of La in hexagonal La₂O₃", "Capture at the (0/-1) level of Hf on a cation's site, in several hosts"], "method": "Every value is calculated by DFT, and not measured, in our plane-wave PAW DFT code. Each is under its method's name: the screened hybrid HSE06; DD-r²SCAN, which is r²SCAN with a share of 1/ε∞ = 0.225 of unscreened exact exchange; the middle-range hybrid HISS; or plain r²SCAN, whose gap is too narrow. The cell has 120 sites, on r²SCAN's lattice, with one mean-value k-point and smooth cutoffs centred on 510 eV (HSE06 and HISS) and 540 eV (DD-r²SCAN and r²SCAN). Each charge's start came from a search of many sites, shapes and spins in r²SCAN and HSE06, on an earlier build. HSE06 relaxed those starts. To find two states that a downhill path joins, one charge's structure is then given the other charge and relaxed. Each method relaxed both states at those spins, and followed each along the line through the minima, with closed shells kept unpolarised. Lower electronic states were searched for at both minima's structures, and not at the other points. The points take a looser SCF tolerance than the default, which moved a test's energy by under 0.2 meV. Where the carrier leaves its orbital on the defect, the difference of the two curves is extended as a straight line. Levels have Kumagai and Oba's correction (Phys. Rev. B 89, 195205), and count from that method's own band edges. The ions beyond the cell are added, as a second vibration that a point charge displaces, to the relaxation energies, Huang–Rhys factors, light, barriers and cross-sections. Cross-sections follow Alkauskas, Yan and Van de Walle (Phys. Rev. B 90, 075202), on each method's anharmonic curves. All take HSE06's electron–phonon coupling with the bands within 26 meV of the edge, uncorrected for the cell's charge, and a point charge's Sommerfeld factor at HSE06's harmonic mean mass. That analysis is by our own code. There is no spin–orbit coupling, dispersion term, vibrational entropy or narrowing of the gap by vibrations.", "lab_check": {"result": "This kind missed most of the marks that were set before it was compared with measurements. Only its levels passed. The figures are HSE06's, mostly for Si, Ge and GaN, and no gate oxide or silicon nitride was checked.", "levels": "Passed in HSE06 and DD-r²SCAN, and missed in the other two. 55 of 57 were found, and missed by 0.13 eV on average (10% of the gap), and by up to 0.67. DD-r²SCAN's missed by 0.13, HISS's by 0.18 and r²SCAN's by 0.28. Differences within a host missed by 0.14 eV, which is 90% of their mean size, though those over 0.2 eV had the right sign in 93% of pairs. The only three in oxides (Ga₂O₃ and ZnO) were all about 0.4 eV too shallow (34 to 71% of their depth). HSE06's gaps of GaN and AlN are 8% too narrow, and the other hybrids' 5 to 16% too wide. Oxides' gaps may be further off.", "relaxation_energies": "Missed. 20 were too large by 0.17 eV on average (53% of the measured mean), as an offset and not a factor, and the other hybrids' were larger still. In GaN about 0.07 eV of that comes from how the measured ones are defined. Changes within a host were good to 28%, and those over 0.1 eV had the right sign in 96% of pairs. Ten phonon energies were 37% too low, largely as they leave out the ions beyond the cell.", "light": "Missed. All 16 energies were too low, by 0.45 eV on average (17%; DD-r²SCAN's missed by 12% and HISS's by 11%) and by up to 1.3 in ZnO, though changes over 0.2 eV within a host all had the right sign. Ten widths in GaN were within 11% on average, but their order was unreliable.", "cross_sections": "Missed badly. 30 of 44 got a value. The 16 that release under three times their relaxation energy were off by a median factor of 10, and by up to 10⁵. The other 14 were off by a median factor of about 6,000, and by up to 10¹⁰ or more, nearly all too low, as were all 7 at attractive centres.", "barriers": "Missed. The cross-sections' own had a value for only 11, which missed by 0.02 eV on average, or as much as their size. Of the 16 classical barriers on the curves, 8 were under 0.1 eV, and the rest were 0.12 to 2.3 eV. So a high barrier or a small cross-section here doesn't show that the real capture is slow."}, "known_error": "A random sample, of 69 levels of 25 defects, was repeated in HSE06 in a cell about twice as large, at one k-point. In gaps over 2 eV the levels moved by 0.3% of the gap on average, the relaxation energies by 1.5% of their mean and the barriers by 5% of theirs. In narrower gaps those were 1.3%, 7% and 27%, the last mostly in a few cases. Cross-sections typically moved under twofold, but at worst by over 10⁵ (in Ge). By the later, fuller set of those repeats, about one in nine distances between the minima, and one in seven Huang–Rhys factors, moved by 10% or more. Searching 26 crossings in all coordinates changed their barriers by about 20% of their mean, and lowered 5 by over 0.1 eV. In a small cell, VASP's HSE06 repeated 172 sums of the two relaxation energies to 0.3% of their mean in the wider gaps, and to 0.5% in the narrower. In one more it ended in another electronic state, and was 55% higher. A barrier that rests on an extended curve is rough. Searching 61 defects again, with three times the random moves, found a lower state at 7 of their 183 stable charges (4%).", "definitions": "Q is the mass-weighted distance along the straight line from the higher charge's minimum (x = 0) to the lower's (x = 1). A charge's relaxation energy is its energy at the other's structure above its own minimum. Its phonon energy is from the cell's curvature along Q about that minimum, and its Huang–Rhys factor counts the phonons in its relaxation. A barrier on the curves is the least classical energy at which the two states meet, with the carrier at its band's edge. Tunnelling or a crossing off the line can make a real activation energy far lower, and a repulsive centre's field adds to it. Marcus's is (released − λ)²/4λ, for the mean relaxation energy λ, where the two are within twofold. A capture is inverted if it releases more than the final charge's relaxation energy. Light's energies are vertical ones, between the level and that band's edge. They're given where they lie in the gap and both charges keep the carrier on the defect, and don't show that it glows. A width is at half height, for a Gaussian. It takes one vibration along the line for all those in the cell, and so is narrower than they would give wherever soft and stiff ones both take part. A cross-section is for direct capture by many phonons alone, into one final structure, and is the coefficient over √(3kT/m), with the density-of-states mass. It leaves out capture through excited or hydrogen-like states, other vibrations, Auger capture and light, so a real one can be far larger. The carrier is taken to be in its band, though many oxides trap holes by themselves. A host's atom between the sites, with an empty site beside it, has sometimes just swung aside by about 1 Å, with its bonds whole. A small v is a vacancy.", "notes_with_values_in_HSE06_unless_they_name_another_method": ["In this host HSE06 traps a hole with no defect, about 0.29 eV from its band's edge. So a defect binds one only by as much as its level is deeper than that."], "band_gap_eV": {"HSE06": 5.24, "DD-r²SCAN": 6.03, "HISS": 5.89, "r²SCAN": 4.23}, "level_above_valence_band_eV": {"HSE06": 4.86, "DD-r²SCAN": 5.43, "HISS": 5.55, "r²SCAN": 4.12}, "distance_between_the_minima_u½Å": {"HSE06": 2.51, "DD-r²SCAN": 2.46, "HISS": 2.47, "r²SCAN": 2.1}, "longest_move_of_an_atom_Å": {"HSE06": 0.08, "DD-r²SCAN": 0.09, "HISS": 0.09, "r²SCAN": 0.08}, "part_of_each_relaxation_energy_from_ions_beyond_the_cell_eV": 0.31, "states": [{"charge": 0, "net_spin_μB": 1, "structure_in_HSE06": "One O lies between the sites, with 4 La at 2.31 to 2.56 Å and 3 O at 2.87 to 2.90 Å. One Hf lies on a 7-fold site of La, with 6 O at 2.10 to 2.16 Å. A 4-fold site of O is empty, 1.05 Å from the O and 2.65 Å from the Hf. Those two atoms are 3.71 Å apart.", "relaxation_energy_eV": {"HSE06": 0.75, "DD-r²SCAN": 0.76, "HISS": 0.78, "r²SCAN": 0.62}, "phonon_energy_meV": {"HSE06": 24, "DD-r²SCAN": 25, "HISS": 25, "r²SCAN": 24}, "Huang_Rhys_factor": {"HSE06": 23.0, "DD-r²SCAN": 23.0, "HISS": 24.0, "r²SCAN": 18.0}}, {"charge": -1, "net_spin_μB": 0, "structure_in_HSE06": "One O lies between the sites, with 4 La at 2.30 to 2.56 Å and 3 O at 2.88 to 2.91 Å. One Hf lies on a 7-fold site of La, with 6 O at 2.08 to 2.17 Å. A 4-fold site of O is empty, 1.04 Å from the O and 2.65 Å from the Hf. Those two atoms are 3.69 Å apart.", "relaxation_energy_eV": {"HSE06": 0.64, "DD-r²SCAN": 0.66, "HISS": 0.66, "r²SCAN": 0.49}, "phonon_energy_meV": {"HSE06": 23, "DD-r²SCAN": 24, "HISS": 24, "r²SCAN": 21}, "Huang_Rhys_factor": {"HSE06": 19.0, "DD-r²SCAN": 20.0, "HISS": 19.0, "r²SCAN": 13.0}}], "electron_capture": {"reaction": "Hf_La(0) + e⁻ → Hf_La(-1)", "centre": "neutral", "energy_released_eV": {"HSE06": 0.38, "DD-r²SCAN": 0.6, "HISS": 0.35, "r²SCAN": 0.11}, "barrier_on_the_curves_eV": {"HSE06": 0.03, "DD-r²SCAN": 0.0, "HISS": 0.04, "r²SCAN": 0.09}, "Marcus's_barrier_eV": {"HSE06": 0.04, "DD-r²SCAN": 0.0, "HISS": 0.05, "r²SCAN": 0.09}, "absorbed_light_that_frees_the_carrier_eV": {"HSE06": 1.12, "DD-r²SCAN": 1.36, "HISS": 1.12, "r²SCAN": 0.72}, "direct_multiphonon_cross_section_at_300_K_cm²": {"HSE06": 1e-14, "DD-r²SCAN": 3.2e-14, "HISS": 6.1e-15, "r²SCAN": 9.9e-16}, "its_range_among_the_hybrids_in_decades": 0.7, "in_HSE06": {"coupling_eV_per_u½Å": 0.04, "coupling_taken_at": "Hf_La(-1)", "Sommerfeld_factor_at_300_K": 1.0, "coefficient_at_300_K_cm³_per_s": 1.2e-07, "cross_section_cm²": {"150 K": 1.3e-14, "450 K": 9.2e-15}, "its_activation_energy_near_300_K_eV": -0.01}}, "hole_capture": {"reaction": "Hf_La(-1) + h⁺ → Hf_La(0)", "centre": "attractive", "energy_released_eV": {"HSE06": 4.86, "DD-r²SCAN": 5.43, "HISS": 5.55, "r²SCAN": 4.12}, "barrier_on_the_curves_eV": {"HSE06": "over 2.5", "DD-r²SCAN": "over 2.5", "HISS": "over 2.5", "r²SCAN": "over 2.5"}, "Marcus's_barrier_eV": {"HSE06": "over 2.5", "DD-r²SCAN": "over 2.5", "HISS": "over 2.5", "r²SCAN": "over 2.5"}, "emitted_light_eV": {"HSE06": 4.12, "DD-r²SCAN": 4.67, "HISS": 4.77, "r²SCAN": 3.5}, "its_width_at_0_K_eV": {"HSE06": 0.41, "DD-r²SCAN": 0.42, "HISS": 0.42, "r²SCAN": 0.4}, "doubts_on_the_cross_section": "In HSE06 the capture releases over three times its relaxation energy, where one vibration gives far too little, and other routes usually take over. An attractive centre often captures much faster through its hydrogen-like states.", "direct_multiphonon_cross_section_at_300_K_cm²": {"HSE06": "under 1e-24", "DD-r²SCAN": "under 1e-24", "HISS": "under 1e-24", "r²SCAN": "under 1e-24"}, "in_HSE06": {"coupling_eV_per_u½Å": 0.0054, "coupling_taken_at": "Hf_La(-1)", "Sommerfeld_factor_at_300_K": 8.5}}, "agreement_between_methods": {"the_level_lies": {"in the gap's upper half": "HSE06, DD-r²SCAN, HISS and r²SCAN"}, "the_lower_barrier_on_the_curves_is": {"the electron's": "HSE06, DD-r²SCAN, HISS and r²SCAN"}, "the_electron's_capture_is": {"not inverted": "HSE06, DD-r²SCAN, HISS and r²SCAN"}, "the_hole's_capture_is": {"inverted": "HSE06, DD-r²SCAN, HISS and r²SCAN"}, "range_of_λ_among_the_hybrids_as_percent_of_its_mean": 4}, "atoms_in_HSE06": {"orbital_that_takes_the_carrier": "By Löwdin's projections at x = 0.5 and one k-point, which can make like atoms differ, it has 17% on La5 (mostly d), 17% on La6 (mostly d), 12% on La3 (mostly d), 11% on La9 (mostly d), 10% on La8 (mostly d) and 10% on La7 (mostly d), and 42% on the half of the atoms that is furthest from the defect.", "bonds_and_near_distances_that_change_most_Å_from_0_to_-1": ["La8–O14 2.909 → 3.048", "La7–O12 2.810 → 2.924", "O17–La5 3.145 → 3.257", "O13–La7 2.788 → 2.888", "La8–O15 2.756 → 2.852", "La6–O16 3.096 → 3.186"], "columns": "atom | place at x = 0, in Å from the defect's middle | move to x = 1, in Å | moments at x = 0 and 1, in μB | Bader charges likewise", "nearest_atoms": ["Hf1 | -0.03 -0.01 2.12 | -0.01 0.00 0.00 | 0.01 0.00 | 2.72 2.71", "O1 | 0.03 0.02 -1.59 | 0.01 0.01 0.02 | 0.00 0.00 | -1.40 -1.40", "O2 | 1.56 0.89 1.07 | -0.03 -0.02 -0.02 | 0.02 0.00 | -1.43 -1.42", "O3 | -1.65 0.92 1.10 | -0.01 0.00 0.01 | 0.00 0.00 | -1.42 -1.42", "O4 | -0.02 -1.89 1.12 | 0.00 -0.01 0.00 | 0.00 0.00 | -1.42 -1.42", "O5 | -0.02 1.80 3.28 | -0.01 -0.01 0.00 | 0.00 0.00 | -1.45 -1.46", "O6 | 1.53 -0.89 3.31 | -0.01 -0.01 0.00 | 0.00 0.00 | -1.45 -1.46", "O7 | -1.59 -0.90 3.32 | -0.01 -0.01 0.00 | 0.00 0.00 | -1.46 -1.46", "La1 | 0.01 -2.27 -1.28 | 0.01 0.01 0.00 | 0.00 0.00 | 2.14 2.13", "La2 | -1.99 1.12 -1.28 | 0.02 0.00 0.00 | 0.00 0.00 | 2.13 2.13", "La3 | 2.06 1.16 -1.27 | 0.05 0.03 0.01 | 0.11 0.00 | 2.08 2.00", "La4 | 0.00 0.11 -4.14 | 0.00 0.00 0.02 | 0.00 0.00 | 2.14 2.14", "O8 | -0.06 2.59 -2.84 | -0.05 0.00 -0.01 | 0.00 0.00 | -1.45 -1.45", "O9 | -2.27 -1.28 -2.76 | 0.03 0.02 -0.01 | 0.00 0.00 | -1.45 -1.45", "La5 | 1.98 3.22 1.80 | 0.02 -0.03 -0.04 | 0.18 0.00 | 1.94 1.74", "La6 | 3.80 0.09 1.82 | -0.01 0.03 -0.03 | 0.17 0.00 | 1.97 1.87", "O10 | 1.89 3.41 -0.58 | -0.05 0.04 -0.05 | 0.03 0.00 | -1.41 -1.41", "O11 | 3.92 -0.09 -0.54 | 0.02 -0.06 -0.05 | 0.03 0.00 | -1.41 -1.41", "La7 | 3.94 4.48 -1.12 | 0.00 -0.05 0.04 | 0.08 0.00 | 2.10 2.02", "La8 | 5.85 1.17 -1.10 | -0.04 0.04 0.05 | 0.09 0.00 | 2.10 2.02", "O12 | 1.99 5.67 -2.75 | -0.04 0.04 -0.04 | 0.00 0.00 | -1.47 -1.47", "O13 | 5.95 5.64 -2.66 | 0.04 0.03 -0.02 | 0.00 0.00 | -1.47 -1.47", "O14 | 5.89 -1.26 -2.71 | 0.01 -0.07 -0.04 | 0.00 0.00 | -1.47 -1.47", "O15 | 7.83 2.32 -2.63 | 0.04 0.04 -0.01 | 0.00 0.00 | -1.47 -1.47", "O16 | 6.00 -1.24 3.55 | 0.02 -0.05 0.03 | 0.00 0.00 | -1.46 -1.46", "O17 | 1.91 5.86 3.52 | -0.02 0.06 0.03 | 0.00 0.00 | -1.46 -1.46", "La9 | 5.83 3.36 1.92 | -0.06 -0.03 -0.01 | 0.10 0.00 | 2.09 2.02"]}, "curves_in_HSE06": {"columns": "x | Q in u½Å | the cell's energy in eV above its own minimum, of Hf_La(0) | of Hf_La(-1). Brackets mark a point that the curve leaves out, as one charge's electrons are changing their state there or before it, and a dash one that wasn't obtained.", "points": ["-3.30 | -8.29 | (2.662) | –", "-2.76 | -6.93 | (1.686) | –", "-1.23 | -3.10 | (0.514) | (0.949)", "-0.57 | -1.43 | 0.131 | (0.656)", "0.00 | 0.00 | 0.000 | 0.328", "0.25 | 0.63 | 0.027 | 0.196", "0.50 | 1.25 | 0.108 | 0.091", "0.75 | 1.88 | 0.244 | 0.024", "1.00 | 2.51 | 0.437 | 0.000", "1.61 | 4.04 | 1.145 | 0.154", "2.20 | 5.51 | 2.141 | 0.610", "2.80 | 7.02 | 3.478 | 1.406", "3.42 | 8.58 | 5.218 | 2.603"]}, "host_crystal": {"primitive_cell_Å": ["3.9352 0.0000 0.0000", "-1.9676 3.4080 0.0000", "0.0000 0.0000 6.1270"], "supercell_matrix": [[2, 4, 0], [2, -2, 0], [-1, -2, -2]], "nearest_image_Å": 13.6, "means_over_directions_in_r²SCAN": {"optical_permittivity": 4.45, "static_permittivity": 26.2, "mean_longitudinal_optical_phonon_meV": 64}, "masses_of_one_band_and_valley_in_HSE06": {"electron": {"density_of_states": 1.0, "harmonic_mean": 1.0}, "hole": {"density_of_states": 2.3, "harmonic_mean": 1.9}}}, "notes_on_the_results": {"notes_with_values_in_HSE06_unless_they_name_another_method": ["The carrier lies on a few of the host's atoms, with much of it far from the defect. So this is probably the host's own polaron, held at most by the defect's charge and strain."]}, "run_times": ["HSE06 relaxation and search for lower electronic states in our DFT code, 3 runs (120 atoms): 24 to 32 s each on one H100.", "HSE06 in our DFT code: both charges' relaxations, the points of both curves, and the searches for lower electronic states (120 atoms): 195 s on one H100.", "HSE06 relaxation of the perfect supercell, and band edges in the primitive cell, in our DFT code (120 atoms): 19 s on one H200.", "HSE06 electron–phonon couplings with the band edges in our DFT code (120 atoms): 98 s on one H100.", "DD-r²SCAN in our DFT code: both charges' relaxations, the points of both curves, and the searches for lower electronic states (120 atoms): 337 s on one H100.", "DD-r²SCAN relaxation of the perfect supercell, and band edges in the primitive cell, in our DFT code (120 atoms): 19 s on one H200.", "HISS in our DFT code: both charges' relaxations, the points of both curves, and the searches for lower electronic states (120 atoms): 310 s on one H100.", "HISS relaxation of the perfect supercell, and band edges in the primitive cell, in our DFT code (120 atoms): 31 s on one H200.", "r²SCAN in our DFT code: both charges' relaxations, the points of both curves, and the searches for lower electronic states (120 atoms): 1,452 s on 32 vCPUs (AMD EPYC 9755).", "r²SCAN relaxation of the perfect supercell, and band edges in the primitive cell, in our DFT code (120 atoms): 18 s on 32 vCPUs (AMD EPYC)."]}